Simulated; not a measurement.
{"film": "amorphous Si₄O₅N₂", "guest": "Al", "charge": "0", "method": "Plane-wave PAW DFT in our DFT code, at Γ, in fixed periodic cells with one added atom of the guest. Many starts were proposed by a learned potential, and r²SCAN found every structure here, with a cutoff of 330 eV, coarse grids and a held total spin. Energies are single points at those structures, with a free spin and the program's search for lower electronic states, in r²SCAN, r²SCAN+rVV10 and PBEsol at 570 eV, and in HSE06 and DD-PBE0 at 510 eV. (The cutoffs are smooth, and the program's warnings quote their upper ends, 10% higher.) Another method may prefer another site, spin or path than r²SCAN's. DD-PBE0 is PBE0 with 1/ε∞ of exact exchange, here 0.39. A full shell with a wide gap was tested for a magnetic state only in r²SCAN. There is no spin–orbit coupling, and no thermal or zero-point term. A cell's highest filled and lowest empty Kohn–Sham levels are given where they lie at the guest, shifted for its images, which can put them outside the gap.", "cells": "The film is modelled by 6 periodic cells, with no surface, which were chosen from 32 for a low energy, a wide gap and few dangling bonds. First learned NEP potentials quenched them from the melt at a median rate of about 4 K/ps and a chosen density, with springs against gas molecules, and the learned PET-MAD-S 1.6 annealed those. r²SCAN, in an earlier build of our DFT code, then aged each by keeping whichever of over 100 local disturbances lowered it, and r²SCAN+rVV10 relaxed it to zero stress. This record uses 2 of them.", "check_against_measurements": "This film and charge haven't been checked. In the method's main check, which it missed, singly charged ions' barriers in SiO₂ and As₂Se₃ were about a quarter too low. Six looser comparisons were from 56% too low to 31% too high, and four disputed or doubtful measurements were missed by factors of 2 to 9.", "known_errors": "Cells' barriers scatter by a median 21% of their mean. A missed chain leaves a barrier too high, and a missed site too low. Searched twice as hard from another seed, 11 barriers under 2.8 eV moved by a mean of 7% (37% at worst). Higher ones are usually too high: 11 moved by a mean of 12% (39% at worst), mostly downwards. The RPA, at r²SCAN's structures, differed from 113 full shells' barriers by a mean of 4%, and VASP's r²SCAN from 14 barriers by 1%. In cells four times as large, 9 barriers at charge +1 moved by a mean of 1.4%, and 3 other saddles weren't found again. Real films have rarer and deeper traps, and other defects, than a few small cells do.", "film_alone": {"atoms_in_a_cell": {"N": 20, "O": 50, "Si": 40}, "density_g_per_cm3": 2.5, "r²SCAN_permittivity_at_Γ_as_a_median_of_three_cells": {"static": 4.71, "optical": 2.55}, "gap_at_Γ_eV": {"r²SCAN": 4.7, "r²SCAN+rVV10": 4.6, "PBEsol": 4.09, "HSE06": 5.65, "DD-PBE0": 7.7}}, "definitions": "A cell's barrier is the highest top on the lowest chain of hops found that takes the guest from its lowest site to a site at least 10 Å away, and counts from the lowest site. The search, in r²SCAN, pulled the guest from the low sites in many directions, ran elastic bands between some of them, converged the saddles that mattered, and relaxed to both sides of each. The other methods were run only at the first site and r²SCAN's one or two highest tops, so they can miss their own highest. It's that atom's own barrier, with no field and no other defect. The charge is the whole cell's, and the barrier has no correction for its images. The film's strain energy is that of its atoms as they stand, with the guest taken away, over the untouched film. Its lasting change compares the last site with the first, each emptied and relaxed. Two of the film's atoms count as bonded up to 0.33 Å over their covalent radii's sum, unless both are Si, Ge, B or P and they share two or more N, O or C neighbours. A bond is listed as broken or made only if their distance also changes by over 0.5 Å, and a metal's contacts with metals, Si or Ge aren't listed.", "this_charge's_mean_energy_over_the_stablest_at_mid-gap_eV": {"r²SCAN": 0.06, "HSE06": 0.3}, "mean_barrier_eV": {"r²SCAN": 3.19, "r²SCAN+rVV10": 3.16, "PBEsol": 2.75, "HSE06": 3.21, "DD-PBE0": 3.44}, "methods_spread_percent_of_r²SCAN's": 22, "methods_agree_on_the_cells'_order": true, "rates": {"about": "log₁₀ of the rate a second of such a move, from each method's mean barrier, with an assumed prefactor of 10¹³ a second, no field, and the film and the charge unchanged. An error of 0.2 eV is 1.5 powers of ten at 400 °C.", "100 °C": {"r²SCAN": -30.1, "r²SCAN+rVV10": -29.7, "PBEsol": -24.1, "HSE06": -30.4, "DD-PBE0": -33.5, "r²SCAN's_slowest_and_fastest_cells": [-36.9, -23.3]}, "400 °C": {"r²SCAN": -10.9, "r²SCAN+rVV10": -10.7, "PBEsol": -7.6, "HSE06": -11.0, "DD-PBE0": -12.8, "r²SCAN's_slowest_and_fastest_cells": [-14.7, -7.1]}}, "by_cell": {"cell 1": {"search": "16 paths that a learned potential proposed, 340 pulls and 25 bands met 208 sites and 75 converged saddles, in 17,926 force calls, of which the last 3,441 gained little or nothing.", "barrier_eV": {"r²SCAN": 2.68, "r²SCAN+rVV10": 2.68, "PBEsol": 2.35, "HSE06": 2.48, "DD-PBE0": 2.49}, "r²SCAN": {"lowest_site": {"film's_bonds_changed": {"broken": {"Si–N": 1}}, "neighbours_Å": "N 1.80, O 1.86, O 1.88", "guest's_Bader_charge_e": 1.77, "cell's_moment_μB": 1.0, "guest's_Hirshfeld_moment_μB": 0.71, "highest_filled_level": {"over_the_film's_valence_edge_eV": 1.85, "share_on_the_guest": 0.54}, "lowest_empty_level": {"over_the_film's_valence_edge_eV": 4.09, "share_on_the_guest": 0.58}, "film's_strain_energy_eV": 5.65, "atoms_within_3.6_Å_of_the_guest_xyz": "N -1.56 0.04 -0.91; O -0.48 -1.05 1.45; O -0.53 1.30 1.25; Si -1.35 0.13 2.51; Si -2.95 0.52 0.03; Si 0.32 2.51 1.90; Si -2.55 -1.19 -1.54; Si -0.16 -2.50 2.14; N -2.90 0.15 1.70; O 0.67 -3.24 0.97; O 1.85 2.03 2.08; O 1.84 -0.45 2.91; O -2.45 -2.53 -0.61"}, "highest_top": {"distance_from_the_lowest_site_Å": 8.4, "film's_bonds_changed_since_then": {"made": {"Si–N": 1}}, "neighbours_Å": "O 2.28", "guest's_Bader_charge_e": 0.39, "cell's_moment_μB": 1.0, "guest's_Hirshfeld_moment_μB": 0.49, "highest_filled_level": {"over_the_film's_valence_edge_eV": 3.78, "share_on_the_guest": 0.5}, "film's_strain_energy_eV": 0.6, "atoms_within_3.6_Å_of_the_guest_xyz": "O -1.83 -0.68 -1.18; O 0.85 2.56 0.79; O 0.41 -1.67 -2.39; N 2.23 0.54 1.89; O 2.77 0.89 -0.83; Si -1.15 -1.20 -2.59; Si 1.38 2.04 2.24; O -3.29 0.50 0.64; O -1.86 2.71 -0.89; Si -3.30 0.07 -0.92; Si 2.12 1.71 -2.11; Si 3.43 0.85 0.63"}, "hops": [{"top_eV": 2.46, "neighbours_at_the_top_Å": "N 1.97, O 2.15", "next_site_eV": 0.99, "neighbours_there_Å": "N 1.88", "guest_moves_Å": 1.9, "film's_largest_move_Å": 1.6}, {"top_eV": 2.48, "neighbours_at_the_top_Å": "N 2.09", "next_site_eV": 1.96, "neighbours_there_Å": "O 2.21, Si 2.78", "guest_moves_Å": 5.9, "film's_largest_move_Å": 0.7, "lesser_sites_passed": 3}, {"top_eV": 2.21, "top_is": "the highest point of a pull or a band, as no saddle converged", "neighbours_at_the_top_Å": "none (the nearest is O at 2.74)", "next_site_eV": 1.87, "neighbours_there_Å": "N 2.23, Si 2.61", "guest_moves_Å": 2.8, "film's_largest_move_Å": 0.2, "lesser_sites_passed": 2}, {"top_eV": 2.68, "neighbours_at_the_top_Å": "O 2.28", "next_site_eV": 1.96, "neighbours_there_Å": "O 1.77, O 2.28, Si 2.38", "guest_moves_Å": 2.3, "film's_largest_move_Å": 1.0}, {"top_eV": 2.49, "neighbours_at_the_top_Å": "O 1.75, Si 2.36", "next_site_eV": 1.87, "neighbours_there_Å": "O 1.74, N 1.93, N 2.07, Si 2.52", "guest_moves_Å": 2.7, "film's_largest_move_Å": 0.4, "lesser_sites_passed": 1}], "film's_bonds_changed_at_the_end": {"broken": {"Si–O": 1}, "made": {"Si–N": 1, "Si–O": 1}}, "lasting_change_in_the_film_eV": 0.0}}, "cell 2": {"search": "9 paths that a learned potential proposed, 1506 pulls (338 of them drawing together atoms of the film that had lost a bond) and 39 bands met 299 sites and 102 converged saddles, in 43,122 force calls, of which the last 14,326 gained little or nothing.", "barrier_eV": {"r²SCAN": 3.7, "r²SCAN+rVV10": 3.64, "PBEsol": 3.15, "HSE06": 3.94, "DD-PBE0": 4.39}, "r²SCAN": {"lowest_site": {"film's_bonds_changed": {"broken": {"Si–N": 1, "Si–O": 1}}, "neighbours_Å": "O 1.70, N 1.81, Si 2.40", "guest's_Bader_charge_e": 2.34, "cell's_moment_μB": 1.0, "film's_strain_energy_eV": 6.48, "atoms_within_3.6_Å_of_the_guest_xyz": "O -0.01 -1.50 0.79; N -1.45 0.39 -1.00; Si 1.28 1.94 0.58; Si -2.64 -0.85 -0.99; O 2.69 -0.85 0.99; Si -1.49 1.67 -2.14; O 1.88 1.45 2.01; O -2.74 -1.44 0.54; Si 0.22 -2.79 1.71; O 2.29 -2.12 -1.14; O -0.01 1.87 -2.82; O 0.42 3.27 0.98; O 2.39 2.44 -0.46"}, "highest_top": {"distance_from_the_lowest_site_Å": 1.1, "film's_bonds_changed_since_then": {"broken": {"Si–N": 1}}, "neighbours_Å": "O 1.70, N 1.89, O 2.05, O 2.09, Si 2.52", "guest's_Bader_charge_e": 2.42, "cell's_moment_μB": 1.0, "film's_strain_energy_eV": 8.51, "atoms_within_3.6_Å_of_the_guest_xyz": "O -0.85 -1.09 0.99; N -1.30 1.29 -0.45; O 1.31 -1.31 -0.87; O 1.71 -0.22 1.17; Si 0.24 2.44 0.58; Si 2.58 -1.30 0.26; O 0.75 1.93 2.08; Si -0.66 -2.32 1.98; Si 1.87 0.85 2.45; Si 1.28 -1.68 -2.52; N -0.32 -1.33 -3.04; Si -3.37 0.14 -0.68; O 1.46 3.13 -0.23; Si -2.14 2.23 -1.71; O -1.34 -3.07 -1.28"}, "hops": [{"top_eV": 3.7, "neighbours_at_the_top_Å": "O 1.70, N 1.89, O 2.05, O 2.09, Si 2.52", "next_site_eV": 0.73, "neighbours_there_Å": "O 1.70, N 1.80, Si 2.35", "guest_moves_Å": 0.7, "film's_largest_move_Å": 1.6, "lesser_sites_passed": 1}, {"top_eV": 3.6, "neighbours_at_the_top_Å": "O 1.71, O 1.71, N 1.87, Si 2.43", "next_site_eV": 0.88, "neighbours_there_Å": "O 1.69, O 1.81, N 1.82", "guest_moves_Å": 0.5, "film's_largest_move_Å": 2.2, "lesser_sites_passed": 1}, {"top_eV": 2.42, "top_is": "the highest point of a pull or a band, as no saddle converged", "neighbours_at_the_top_Å": "O 1.69, N 1.81, O 1.97", "next_site_eV": 0.95, "neighbours_there_Å": "O 1.70, N 1.82, N 1.86, O 2.04", "guest_moves_Å": 0.5, "film's_largest_move_Å": 1.4}, {"top_eV": 3.68, "neighbours_at_the_top_Å": "O 1.73, N 1.83, N 1.91", "next_site_eV": 1.61, "neighbours_there_Å": "N 1.88, N 1.92, N 2.03, O 2.34", "guest_moves_Å": 2.4, "film's_largest_move_Å": 1.3, "lesser_sites_passed": 2}, {"top_eV": 3.46, "top_is": "the highest point of a pull or a band, as no saddle converged", "neighbours_at_the_top_Å": "N 1.75, N 1.87, O 2.04", "next_site_eV": 1.61, "neighbours_there_Å": "N 1.87, N 1.92, O 1.98", "guest_moves_Å": 1.9, "film's_largest_move_Å": 1.5, "lesser_sites_passed": 1}, {"top_eV": 3.68, "neighbours_at_the_top_Å": "O 1.96, O 2.42", "next_site_eV": 3.19, "neighbours_there_Å": "O 1.75, O 2.19", "guest_moves_Å": 6.8, "film's_largest_move_Å": 2.0, "lesser_sites_passed": 8}], "film's_bonds_changed_at_the_end": {"broken": {"Si–N": 1, "Si–O": 1}, "made": {"Si–N": 2, "Si–O": 1}}, "lasting_change_in_the_film_eV": 1.27}}}, "doubts": ["Some of these results are doubtful; see the notes after them."], "notes_on_the_results": {"doubts": ["At the lowest site in cell 2, in r²SCAN, r²SCAN+rVV10, PBEsol, HSE06 and DD-PBE0, much of the spin lies in the film, away from the guest.", "At the highest top in cell 2, in r²SCAN, r²SCAN+rVV10, PBEsol, HSE06 and DD-PBE0, much of the spin lies in the film, away from the guest.", "In cell 2 the guest leaves the film damaged, so a lower way probably exists, which may be a collective one."]}, "run_times": ["further relaxations at one charge, in r²SCAN at the searches' cutoff, in our DFT code, 2 runs (111 atoms): 62 to 115 s each on one H200.", "a stretch of the search for hops, in r²SCAN at the searches' cutoff, in our DFT code, 5 runs (111 atoms): 524 to 3,342 s each on one H200.", "searches for saddles and their ends with a learned potential, and not DFT, 4 runs (111 atoms): 609 to 736 s each on one shared H100.", "saddles from proposed paths, in r²SCAN at the searches' cutoff, in our DFT code, 2 runs (111 atoms): 330 to 685 s each on one H200.", "bands that could complete a lower chain, in r²SCAN at the searches' cutoff, in our DFT code (111 atoms): 50 s on one H100.", "single points in r²SCAN, with the search for lower states, in our DFT code, 7 runs (110 to 111 atoms): 89 to 1,596 s each on 8 vCPUs (AMD EPYC, AMD EPYC 9755, Intel Xeon).", "single points in r²SCAN, then r²SCAN+rVV10, then PBEsol, with the search for lower states, in our DFT code, 6 runs (111 atoms): 156 to 458 s each on 8 vCPUs (AMD EPYC, Intel Xeon).", "single points in HSE06, then DD-PBE0, with the search for lower states, in our DFT code, 4 runs (111 atoms): 20 to 28 s each on one H200.", "relaxations of the film with the guest taken out, in r²SCAN at the searches' cutoff, in our DFT code, 2 runs (110 atoms): 197 to 295 s each on 4 vCPUs (AMD EPYC, AMD EPYC 9755).", "a stretch of the search for hops, in r²SCAN at the searches' cutoff, in our DFT code, 2 runs (111 atoms): 133 to 4,213 s each on one H100.", "single points in HSE06, then DD-PBE0, with the search for lower states, in our DFT code, 2 runs (111 atoms): 21 to 28 s each on one H100."]}